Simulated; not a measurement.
{"formula": "Ru2Re(NH3)10Cl10", "space_group": "C2/m", "property": "band gap and magnetic moments under pressure", "method": {"name": "r²SCAN+rVV10, from cells of slightly less and more volume with the shape and atoms relaxed, at 0 K", "program": "dft", "known_error": "In our tests of r²SCAN on nine mostly stiff crystals without moments, the gap's dE/d ln V was on average 1.0 eV from the measured one and its dE/dP 7 meV per GPa, though a soft crystal's error per GPa can be many times that, and those tests say nothing of a magnet's slopes."}, "notes": ["Its molecules, chains or layers are only weakly bound to one another, so the modulus, and any slope per GPa, is rough.", "The slopes leave out spin–orbit coupling, which can change them.", "The remaining notes are on the crystal's structure and ground state.", "Without a U, the gap in r²SCAN+rVV10 of a compound with moments on an open d shell can be several times too narrow.", "The magnetic orders were compared without spin–orbit coupling, which is strong on Re, and can change which is lowest.", "r²SCAN+rVV10 can choose the wrong magnetic order, or give one to a crystal that really has none."], "caution": "Some of these results are doubtful; see the notes after them.", "values": {"gap_slope_with_pressure_meV_per_GPa": -3.9, "gap_slope_with_log_volume_eV": 0.08, "least_direct_gap_slope_with_log_volume_eV": 0.06, "log_moment_slope_with_log_volume": 0.07, "hydrostatic_bulk_modulus_GPa": 20.0}, "structure": {"cell": {"a": 11.054, "b": 7.986, "c": 13.282, "beta": 99.98}, "sites": [["Ru", "4i", 0.3272, 0, 0.6976], ["Re", "2a", 0, 0, 0], ["N", "4i", 0.5029, 0, 0.7879], ["N", "8j", 0.1127, 0.3101, 0.3942], ["N", "8j", 0.2347, 0.3141, 0.2098], ["H", "4i", 0.4329, 0, 0.2599], ["H", "8j", 0.0199, 0.3984, 0.8349], ["H", "8j", 0.0205, 0.2867, 0.3805], ["H", "8j", 0.1334, 0.344, 0.4696], ["H", "8j", 0.1559, 0.1983, 0.3882], ["H", "8j", 0.1825, 0.3003, 0.1389], ["H", "8j", 0.1794, 0.1544, 0.8022], ["H", "8j", 0.2589, 0.3008, 0.7559], ["Cl", "4g", 0, 0.2944, 0], ["Cl", "4i", 0.0114, 0, 0.1807], ["Cl", "4i", 0.1337, 0, 0.5946], ["Cl", "4i", 0.2159, 0, 0.0225], ["Cl", "4i", 0.319, 0, 0.3763]], "relaxed_in": "r²SCAN+rVV10", "starting_structure": "a calculated one from the Materials Project"}, "ground_state": {"method": "r²SCAN+rVV10", "program": "dft", "energy_above_hull_meV_per_atom": 36, "band_gap_eV": 0.75, "band_gap_with_spin_orbit_eV": 0.74, "magnetic_order": "antiferromagnetic"}, "notes_on_the_results": {"notes": ["With 2% less and more volume (steps of 0.02 in ln V), and the shape and atoms relaxed, in the same magnetic order, the pressure changes by +0.43 and −0.37 GPa, which is a bulk modulus of 20.0 GPa. Each 1% of volume changes a by 0.44%, b by 0.33% and c by 0.23%, and the angles too.", "The r²SCAN+rVV10 gap changes by −2 meV when squeezed and by +1 meV when stretched, so dE/d ln V is 0.08 eV and dE/dP is −3.9 meV per GPa.", "The least direct gap changes by −1 meV when squeezed and by +1 meV when stretched, so its dE/d ln V is 0.06 eV and its dE/dP is −2.9 meV per GPa.", "The integral of the spin density's size, which is 0.10 μB per atom, changes by −0.14% when squeezed and by +0.13% when stretched, so d ln m/d ln V is 0.07.", "Its elastic constants didn't settle whether the structure is mechanically stable, and these results are for it with its symmetry kept.", "A slope of under 1 eV in the volume is within the method's error, so even its sign is unsure."]}, "run_times": {"this_property": ["r²SCAN+rVV10 relaxation in a fixed cell, 9 runs (106 atoms, 36 k-points, spin-polarised): from 56 s (3 steps) to 6.5 min (6 steps) on 16 vCPUs, summing to 31 min.", "r²SCAN+rVV10 single point with band energies, 3 runs (106 atoms, 36 k-points, bands at 27 k-points, spin-polarised): 86 to 89 s each on 16 vCPUs (Intel Xeon), summing to 4.4 min.", "Together these used 9.4 vCPU-hours."]}}